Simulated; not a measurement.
{"formula": "Sr5Mo2N7", "space_group": "P-1", "property": "infrared spectrum", "method": {"name": "r²SCAN, from the harmonic vibrations at Γ and the Born charges", "program": "dft", "known_error": "In our tests of r²SCAN on 200 measured infrared and Raman lines of 41 crystals, half of the frequencies were within 1.6% and nine in ten within 7%, soft ones worst, but no intensity was compared with a measurement."}, "notes": ["By symmetry, the optical modes are 42Ag, seen in Raman spectra alone; and 39Au, seen in infrared spectra alone.", "Only a few kinds of bond are examined in naming a mode's motion, so it may also stretch others.", "The lines are at their harmonic, transverse frequencies. Stability away from Γ wasn't calculated. Intensities are areas, averaged over directions and for a mole of the formula as it's written. A relative one has the largest as 100, and is null where symmetry forbids the line. Only the main shares of the kinetic energy are given.", "The remaining notes are on the crystal's structure and ground state.", "The gap in r²SCAN is typically 20 to 30% too narrow, by our tests."], "caution": "Some of these results are doubtful; see the notes after them.", "structure": {"cell": {"a": 6.453, "b": 9.26, "c": 9.316, "alpha": 64.71, "beta": 83.38, "gamma": 89.38}, "sites": [["Sr", "2i", 0.0959, 0.2087, 0.4241], ["Sr", "2i", 0.2057, 0.4158, 0.6483], ["Sr", "2i", 0.237, 0.0115, 0.0595], ["Sr", "2i", 0.3473, 0.5904, 0.1746], ["Sr", "2i", 0.3972, 0.845, 0.7383], ["Mo", "2i", 0.0783, 0.3563, 0.0252], ["Mo", "2i", 0.3802, 0.785, 0.4134], ["N", "2i", 0.0318, 0.5518, 0.8234], ["N", "2i", 0.0892, 0.8082, 0.9645], ["N", "2i", 0.15, 0.6729, 0.3989], ["N", "2i", 0.2694, 0.9491, 0.4584], ["N", "2i", 0.3476, 0.2991, 0.0514], ["N", "2i", 0.451, 0.1359, 0.783], ["N", "2i", 0.4672, 0.3465, 0.4223]], "relaxed_in": "r²SCAN", "starting_structure": "a measured one from the Crystallography Open Database"}, "values": {"infrared_active_lines": 39, "strongest_line_cm-1": 694, "its_intensity_km_per_mol": 2676, "total_intensity_km_per_mol": 12795, "highest_polar_longitudinal_frequency_cm-1": 870, "lines": [{"frequency_cm-1": 73, "symmetry": "Au", "relative_intensity": 4, "raman_active": false, "kinetic_energy": "Sr 68%, N 24%"}, {"frequency_cm-1": 73, "symmetry": "Ag", "relative_intensity": null, "raman_active": true, "kinetic_energy": "Sr 80%"}, {"frequency_cm-1": 82, "symmetry": "Ag", "relative_intensity": null, "raman_active": true, "kinetic_energy": "Sr 81%"}, {"frequency_cm-1": 86, "symmetry": "Au", "relative_intensity": 0, "raman_active": false, "kinetic_energy": "Sr 73%, Mo 20%"}, {"frequency_cm-1": 88, "symmetry": "Ag", "relative_intensity": null, "raman_active": true, "kinetic_energy": "Sr 71%, N 18%"}, {"frequency_cm-1": 89, "symmetry": "Au", "relative_intensity": 3, "raman_active": false, "kinetic_energy": "Sr 69%, Mo 20%"}, {"frequency_cm-1": 92, "symmetry": "Ag", "relative_intensity": null, "raman_active": true, "kinetic_energy": "Sr 84%"}, {"frequency_cm-1": 95, "symmetry": "Ag", "relative_intensity": null, "raman_active": true, "kinetic_energy": "Sr 78%, Mo 15%"}, {"frequency_cm-1": 96, "symmetry": "Au", "relative_intensity": 0, "raman_active": false, "kinetic_energy": "Sr 96%"}, {"frequency_cm-1": 103, "symmetry": "Ag", "relative_intensity": null, "raman_active": true, "kinetic_energy": "Sr 93%"}, {"frequency_cm-1": 104, "symmetry": "Au", "relative_intensity": 1, "raman_active": false, "kinetic_energy": "Sr 89%"}, {"frequency_cm-1": 109, "symmetry": "Au", "relative_intensity": 1, "raman_active": false, "kinetic_energy": "Sr 57%, Mo 31%"}, {"frequency_cm-1": 112, "symmetry": "Ag", "relative_intensity": null, "raman_active": true, "kinetic_energy": "Sr 94%"}, {"frequency_cm-1": 113, "symmetry": "Au", "relative_intensity": 0, "raman_active": false, "kinetic_energy": "Sr 81%"}, {"frequency_cm-1": 117, "symmetry": "Au", "relative_intensity": 0, "raman_active": false, "kinetic_energy": "Sr 86%"}, {"frequency_cm-1": 121, "symmetry": "Ag", "relative_intensity": null, "raman_active": true, "kinetic_energy": "Sr 80%"}, {"frequency_cm-1": 129, "symmetry": "Au", "relative_intensity": 0, "raman_active": false, "kinetic_energy": "Sr 91%"}, {"frequency_cm-1": 131, "symmetry": "Ag", "relative_intensity": null, "raman_active": true, "kinetic_energy": "Sr 86%"}, {"frequency_cm-1": 138, "symmetry": "Ag", "relative_intensity": null, "raman_active": true, "kinetic_energy": "Sr 72%, Mo 20%"}, {"frequency_cm-1": 142, "symmetry": "Ag", "relative_intensity": null, "raman_active": true, "kinetic_energy": "Sr 89%"}, {"frequency_cm-1": 144, "symmetry": "Au", "relative_intensity": 1, "raman_active": false, "kinetic_energy": "Sr 81%"}, {"frequency_cm-1": 149, "symmetry": "Ag", "relative_intensity": null, "raman_active": true, "kinetic_energy": "Sr 95%"}, {"frequency_cm-1": 151, "symmetry": "Au", "relative_intensity": 9, "raman_active": false, "kinetic_energy": "Sr 66%, Mo 19%, N 15%"}, {"frequency_cm-1": 157, "symmetry": "Ag", "relative_intensity": null, "raman_active": true, "kinetic_energy": "Sr 70%, N 15%"}, {"frequency_cm-1": 159, "symmetry": "Au", "relative_intensity": 15, "raman_active": false, "kinetic_energy": "Sr 61%, N 22%, Mo 17%"}, {"frequency_cm-1": 164, "symmetry": "Au", "relative_intensity": 5, "raman_active": false, "kinetic_energy": "Sr 56%, Mo 32%"}, {"frequency_cm-1": 165, "symmetry": "Ag", "relative_intensity": null, "raman_active": true, "kinetic_energy": "Sr 78%"}, {"frequency_cm-1": 166, "symmetry": "Au", "relative_intensity": 5, "raman_active": false, "kinetic_energy": "Sr 78%"}, {"frequency_cm-1": 168, "symmetry": "Ag", "relative_intensity": null, "raman_active": true, "kinetic_energy": "Sr 62%, N 25%"}, {"frequency_cm-1": 176, "symmetry": "Au", "relative_intensity": 2, "raman_active": false, "kinetic_energy": "Sr 56%, Mo 29%"}, {"frequency_cm-1": 178, "symmetry": "Ag", "relative_intensity": null, "raman_active": true, "kinetic_energy": "Mo 42%, N 31%, Sr 27%", "motion": "turns Mo₂N₆ groups"}, {"frequency_cm-1": 182, "symmetry": "Ag", "relative_intensity": null, "raman_active": true, "kinetic_energy": "Sr 41%, Mo 38%, N 21%"}, {"frequency_cm-1": 182, "symmetry": "Au", "relative_intensity": 3, "raman_active": false, "kinetic_energy": "Sr 53%, N 26%, Mo 21%"}, {"frequency_cm-1": 189, "symmetry": "Ag", "relative_intensity": null, "raman_active": true, "kinetic_energy": "Sr 47%, Mo 31%, N 21%"}, {"frequency_cm-1": 194, "symmetry": "Au", "relative_intensity": 15, "raman_active": false, "kinetic_energy": "Sr 50%, Mo 25%, N 25%"}, {"frequency_cm-1": 198, "symmetry": "Ag", "relative_intensity": null, "raman_active": true, "kinetic_energy": "Sr 57%, Mo 22%, N 21%"}, {"frequency_cm-1": 205, "symmetry": "Au", "relative_intensity": 17, "raman_active": false, "kinetic_energy": "Sr 37%, Mo 35%, N 28%"}, {"frequency_cm-1": 206, "symmetry": "Ag", "relative_intensity": null, "raman_active": true, "kinetic_energy": "Sr 52%, Mo 30%, N 18%"}, {"frequency_cm-1": 210, "symmetry": "Ag", "relative_intensity": null, "raman_active": true, "kinetic_energy": "N 54%, Sr 28%, Mo 18%"}, {"frequency_cm-1": 212, "symmetry": "Au", "relative_intensity": 10, "raman_active": false, "kinetic_energy": "N 60%, Sr 21%, Mo 19%"}, {"frequency_cm-1": 226, "symmetry": "Ag", "relative_intensity": null, "raman_active": true, "kinetic_energy": "N 75%, Mo 19%", "motion": "turns MoN₄ groups"}, {"frequency_cm-1": 231, "symmetry": "Au", "relative_intensity": 2, "raman_active": false, "kinetic_energy": "N 76%", "motion": "bends Mo₂N₆ groups"}, {"frequency_cm-1": 242, "symmetry": "Ag", "relative_intensity": null, "raman_active": true, "kinetic_energy": "N 85%", "motion": "turns MoN₄ groups"}, {"frequency_cm-1": 245, "symmetry": "Au", "relative_intensity": 0, "raman_active": false, "kinetic_energy": "N 85%", "motion": "turns MoN₄ groups"}, {"frequency_cm-1": 250, "symmetry": "Au", "relative_intensity": 0, "raman_active": false, "kinetic_energy": "N 90%", "motion": "turns MoN₄ groups"}, {"frequency_cm-1": 254, "symmetry": "Ag", "relative_intensity": null, "raman_active": true, "kinetic_energy": "N 60%, Mo 34%", "motion": "bends Mo₂N₆ groups"}, {"frequency_cm-1": 260, "symmetry": "Ag", "relative_intensity": null, "raman_active": true, "kinetic_energy": "N 82%", "motion": "turns MoN₄ groups"}, {"frequency_cm-1": 276, "symmetry": "Au", "relative_intensity": 0, "raman_active": false, "kinetic_energy": "N 91%", "motion": "bends Mo₂N₆ groups"}, {"frequency_cm-1": 295, "symmetry": "Ag", "relative_intensity": null, "raman_active": true, "kinetic_energy": "N 73%, Mo 25%", "motion": "bends Mo₂N₆ groups"}, {"frequency_cm-1": 319, "symmetry": "Au", "relative_intensity": 5, "raman_active": false, "kinetic_energy": "N 89%", "motion": "bends Mo₂N₆ groups"}, {"frequency_cm-1": 338, "symmetry": "Ag", "relative_intensity": null, "raman_active": true, "kinetic_energy": "N 77%, Mo 21%", "motion": "bends Mo₂N₆ groups"}, {"frequency_cm-1": 350, "symmetry": "Au", "relative_intensity": 6, "raman_active": false, "kinetic_energy": "N 79%, Mo 19%"}, {"frequency_cm-1": 357, "symmetry": "Au", "relative_intensity": 0, "raman_active": false, "kinetic_energy": "N 83%, Mo 16%"}, {"frequency_cm-1": 365, "symmetry": "Ag", "relative_intensity": null, "raman_active": true, "kinetic_energy": "N 91%"}, {"frequency_cm-1": 368, "symmetry": "Ag", "relative_intensity": null, "raman_active": true, "kinetic_energy": "N 96%", "motion": "bends MoN₄ groups"}, {"frequency_cm-1": 374, "symmetry": "Au", "relative_intensity": 2, "raman_active": false, "kinetic_energy": "N 93%"}, {"frequency_cm-1": 385, "symmetry": "Ag", "relative_intensity": null, "raman_active": true, "kinetic_energy": "N 93%", "motion": "bends MoN₄ groups"}, {"frequency_cm-1": 388, "symmetry": "Au", "relative_intensity": 8, "raman_active": false, "kinetic_energy": "N 90%"}, {"frequency_cm-1": 392, "symmetry": "Au", "relative_intensity": 0, "raman_active": false, "kinetic_energy": "N 85%", "motion": "bends MoN₄ groups"}, {"frequency_cm-1": 395, "symmetry": "Ag", "relative_intensity": null, "raman_active": true, "kinetic_energy": "N 86%", "motion": "bends MoN₄ groups"}, {"frequency_cm-1": 405, "symmetry": "Ag", "relative_intensity": null, "raman_active": true, "kinetic_energy": "N 96%", "motion": "bends MoN₄ groups"}, {"frequency_cm-1": 407, "symmetry": "Au", "relative_intensity": 4, "raman_active": false, "kinetic_energy": "N 96%"}, {"frequency_cm-1": 410, "symmetry": "Au", "relative_intensity": 3, "raman_active": false, "kinetic_energy": "N 92%", "motion": "bends MoN₄ groups"}, {"frequency_cm-1": 413, "symmetry": "Au", "relative_intensity": 7, "raman_active": false, "kinetic_energy": "N 90%", "motion": "bends MoN₄ groups"}, {"frequency_cm-1": 416, "symmetry": "Ag", "relative_intensity": null, "raman_active": true, "kinetic_energy": "N 82%, Mo 18%"}, {"frequency_cm-1": 430, "symmetry": "Ag", "relative_intensity": null, "raman_active": true, "kinetic_energy": "N 89%", "motion": "bends MoN₄ groups"}, {"frequency_cm-1": 534, "symmetry": "Ag", "relative_intensity": null, "raman_active": true, "kinetic_energy": "N 89%", "motion": "stretches Mo–N antisymmetrically"}, {"frequency_cm-1": 675, "symmetry": "Ag", "relative_intensity": null, "raman_active": true, "kinetic_energy": "N 90%", "motion": "stretches Mo–N symmetrically"}, {"frequency_cm-1": 693, "symmetry": "Ag", "relative_intensity": null, "raman_active": true, "kinetic_energy": "N 83%, Mo 17%", "motion": "stretches Mo–N antisymmetrically"}, {"frequency_cm-1": 694, "symmetry": "Au", "relative_intensity": 100, "raman_active": false, "kinetic_energy": "N 83%, Mo 17%", "motion": "stretches Mo–N antisymmetrically"}, {"frequency_cm-1": 701, "symmetry": "Au", "relative_intensity": 69, "raman_active": false, "kinetic_energy": "N 83%, Mo 16%", "motion": "stretches Mo–N"}, {"frequency_cm-1": 715, "symmetry": "Au", "relative_intensity": 81, "raman_active": false, "kinetic_energy": "N 83%, Mo 17%", "motion": "stretches Mo–N antisymmetrically"}, {"frequency_cm-1": 725, "symmetry": "Au", "relative_intensity": 14, "raman_active": false, "kinetic_energy": "N 85%, Mo 15%", "motion": "stretches Mo–N"}, {"frequency_cm-1": 739, "symmetry": "Ag", "relative_intensity": null, "raman_active": true, "kinetic_energy": "N 84%, Mo 15%", "motion": "stretches Mo–N antisymmetrically"}, {"frequency_cm-1": 746, "symmetry": "Au", "relative_intensity": 45, "raman_active": false, "kinetic_energy": "N 84%, Mo 16%", "motion": "stretches Mo–N antisymmetrically"}, {"frequency_cm-1": 749, "symmetry": "Ag", "relative_intensity": null, "raman_active": true, "kinetic_energy": "N 83%, Mo 16%", "motion": "stretches Mo–N antisymmetrically"}, {"frequency_cm-1": 772, "symmetry": "Ag", "relative_intensity": null, "raman_active": true, "kinetic_energy": "N 84%, Mo 16%", "motion": "stretches Mo–N antisymmetrically"}, {"frequency_cm-1": 832, "symmetry": "Au", "relative_intensity": 36, "raman_active": false, "kinetic_energy": "N 95%", "motion": "stretches Mo–N symmetrically"}, {"frequency_cm-1": 862, "symmetry": "Ag", "relative_intensity": null, "raman_active": true, "kinetic_energy": "N 99%", "motion": "stretches Mo–N symmetrically"}, {"frequency_cm-1": 865, "symmetry": "Au", "relative_intensity": 1, "raman_active": false, "kinetic_energy": "N 100%", "motion": "stretches Mo–N symmetrically"}, {"frequency_cm-1": 869, "symmetry": "Ag", "relative_intensity": null, "raman_active": true, "kinetic_energy": "N 96%", "motion": "stretches Mo–N symmetrically"}]}, "ground_state": {"method": "r²SCAN", "program": "dft", "energy_above_hull_meV_per_atom": 0, "magnetic_order": "none"}, "notes_on_the_results": {"notes": ["The second strongest line, at 715 cm⁻¹, is 81% as strong as the strongest, so a small error could make them change places.", "The Born charges, as means over directions and each element's atoms, are 2.50 for Sr, 2.20 for Mo and −2.41 for N. A line's dipole needn't follow from the mean Born charges, since their principal values run from 1.71 to 3.34 for Sr, from −0.49 to 3.27 for Mo and from −4.60 to −0.73 for N."]}, "run_times": {"this_property": ["r²SCAN DFPT Γ-point phonons, permittivity and Born charges with their ground state (28 atoms, 48 k-points, further k-points of its own for the field's response): 3.7 min on 16 vCPUs (AMD EPYC)."]}}